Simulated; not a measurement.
{"formula": "MnTi3Se6", "space_group": "R-3", "property": "magnetic ground state among collinear orders", "method": {"name": "r²SCAN", "program": "dft", "known_error": "On metals of V to Ni other than oxides and halides in our tests, it told rightly whether a magnet has a net moment or is an antiferromagnet in 82 of 96, made strong magnets' net moments 14% too large on average, and gave moments to 13 of 22 that have no magnetic order. Its competing phases and elements may have used any of our builds. Put on one zero, their energies agreed within 0.13 meV per atom in nine of ten, but about one magnetic run in fifty ended in another state."}, "notes": ["The moments are spins alone, and a site's is that within a sphere whose radius is about 0.4 of its atom's shortest bond.", "A label such as Ti1 counts that element's sites, in the structure's order.", "Moments that are too large can reverse the polarisation's sign, as they do in iron.", "In our tests r²SCAN made most magnetic metals' net moments too large, a few by over half. A weak moment can be several times too large, and even a large one may not be real.", "Without a U, r²SCAN can turn an insulating sulfide or selenide with moments into a metal, as r²SCAN did GaV₄S₈ in our tests, though most such metals had no gap in HSE06 either."], "caution": "Some of these results are doubtful; see the notes after them.", "values": {"magnetic_order": "ferrimagnetic", "kind_of_order_is_decided_in_this_method": true, "net_moment_μB_per_formula_unit": 3.01, "magnetisation_T": 0.17, "site_moments_μB": {"Mn": 4.19, "Ti1": -0.41, "Ti2": -0.46, "Se": 0.04}, "spin_polarisation_at_fermi_level_percent": -89, "list_of_orders": [{"order": "parallel spins on Mn with Ti1 and Ti2 opposed", "energy_meV_per_magnetic_atom": 0}, {"order": "spins opposed in 1/3 of the Mn–Mn pairs at 6.25 Å and 1/6 at 7.21 Å (0.4 μB on only 5/6 of the Ti)", "energy_meV_per_magnetic_atom": 22}, {"order": "spins opposed in 2/3 of the Mn–Mn pairs at 6.25 Å and 1/3 at 7.21 Å (0.4 μB on only 2/3 of the Ti)", "energy_meV_per_magnetic_atom": 42}, {"order": "spins opposed in 2/3 of the Mn–Mn pairs at 6.25 Å and 2/3 at 7.21 Å (0.3 μB on Ti)", "energy_meV_per_magnetic_atom": 61}]}, "structure": {"cell": {"a": 6.254, "c": 18.717}, "sites": [["Mn", "3a", 0, 0, 0], ["Ti", "3b", 0, 0, 0.5], ["Ti", "6c", 0, 0, 0.1673], ["Se", "18f", -0.0009, 0.3357, 0.9148]], "relaxed_in": "r²SCAN", "starting_structure": "a calculated one from the Alexandria database"}, "ground_state": {"method": "r²SCAN", "program": "dft", "energy_above_hull_meV_per_atom": 1}, "notes_on_the_results": {"notes": ["By their coarse meshes of k-points, the list's energies can be several meV off.", "The polarisation is averaged over about 0.1 eV, and is negative since it favours the minority spin.", "This is the lowest state found from eight collinear starts. The list's distances and energies, per Mn, are from rougher runs with fewer k-points, on the structure relaxed from parallel spins. With the two compared states relaxed and with the full k-points, the best other state of short period whose large spins aren't parallel (spins opposed in 2/3 of the pairs at 6.25 Å and 1/3 at 7.21 Å) lies 36 meV per Mn higher. An order that turns over less often, as with two layers up and two down, or unevenly, as with one spin in four, lies closer to parallel spins, at +15.2 meV per Mn with the full k-points, but isn't counted as the best other state. The list leaves out further states, from +92 up.", "The majority spin has a gap of 0.20 eV, with the Fermi level within 0.05 eV of its upper edge."]}}